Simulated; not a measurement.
{"formula": "Y2HfO5", "space_group": "Cmcm", "property": "relaxed structure and formation energy", "method": {"name": "r²SCAN", "program": "dft", "known_error": "On oxides and halides in our tests, it missed measured formation enthalpies by 0.07 eV per atom and volumes by 1% on average. Its competing phases and elements may have used any of our builds. Put on one zero, their energies agreed within 0.13 meV per atom in nine of ten, but about one magnetic run in fifty ended in another state."}, "notes": ["A learned potential took the relaxation's first steps, and DFT finished it. No distortion of lower symmetry was looked for, except any that an order of spins or orbitals brings, so the crystal may be unstable against one.", "The values with spin–orbit coupling rest on a further run, with no atom moved. All the others leave it out.", "The hull is built from a list of measured and predicted phases of these elements, in the same method. Most of those were relaxed by a learned potential and then loosely by DFT, which in a few left the potential's cell as it was.", "In our tests the cohesive energies of 22 transition metals missed by 0.4 eV per atom on average, and a compound carries its elements' errors in proportion.", "A label such as O1 counts that element's sites, in the structure's order.", "The formation energy is relative to hcp Y (ferromagnetic in r²SCAN, unlike the real metal; the moments lower that metal by about 40 meV per Y atom), hcp Hf and O₂ molecules.", "The relaxed crystal is itself among the listed phases, one from the Materials Project.", "The gap in r²SCAN is typically 20 to 30% too narrow, by our tests."], "values": {"formation_energy_eV_per_atom": -3.824, "energy_above_hull_meV_per_atom": 50, "cohesive_energy_eV_per_atom": 7.43, "band_gap_eV": 4.74, "gap_is_direct": false, "least_direct_gap_eV": 4.89, "density_g_per_cm3": 5.84, "volume_Å3_per_atom": 15.5, "magnetic_order": "none", "formation_energy_with_spin_orbit_eV_per_atom": -3.823, "band_gap_with_spin_orbit_eV": 4.75, "least_direct_gap_with_spin_orbit_eV": 4.87, "dimensions_of_bonding": 3, "is_polar": false, "nearest_neighbours_Å": {"Hf–O": 2.02, "Y–O": 2.18}, "neighbours": {"Y": "6 O at 2.18 to 2.44 Å", "Hf": "6 O (2 at 2.02, 2 at 2.15 and 2 at 2.17 Å)", "O1": "2 Hf at 2.15 Å (145° apart) and 2 Y at 2.44 Å", "O2": "1 Hf at 2.02 Å and 2 Y at 2.18 and 2.25 Å", "O3": "1 Hf at 2.17 Å and 3 Y (2 at 2.20 and 1 at 2.38 Å)"}, "shortest_distances_of_other_pairs_Å": {"Y–Y": 3.44, "Y–Hf": 3.45}, "lowest_mixture_of_other_formulas": [{"formula": "Y4Hf3O12", "space_group": "P-1", "share_of_atoms": 0.792, "formation_energy_eV_per_atom": -3.875, "structure_is_from": "our own calculations"}, {"formula": "Y2O3", "space_group": "Ia-3", "share_of_atoms": 0.208, "formation_energy_eV_per_atom": -3.871, "structure_is_from": "the Materials Project"}], "energy_above_that_mixture_meV_per_atom": 50}, "structure": {"cell": {"a": 4.091, "b": 11.187, "c": 10.835}, "sites": [["Y", "8f", 0, 0.1395, 0.0662], ["Hf", "4c", 0, 0.8232, 0.25], ["O", "4c", 0, 0.2654, 0.25], ["O", "8f", 0, 0.0486, 0.6191], ["O", "8f", 0, 0.2909, 0.5875]], "relaxed_in": "r²SCAN", "before_relaxation": {"source": "a calculated one from the Materials Project", "space_group": "Cmcm", "cell": {"a": 4.082, "b": 11.174, "c": 10.807}, "sites": [["Y", "8f", 0, 0.1394, 0.0665], ["Hf", "4c", 0, 0.8233, 0.25], ["O", "4c", 0, 0.2664, 0.25], ["O", "8f", 0, 0.0487, 0.6194], ["O", "8f", 0, 0.2905, 0.5882]]}}, "notes_on_the_results": {"notes": ["Through its 6 O, Y shares edges with 3 Y and 3 Hf, and corners with 3 Y (Y–O–Y 109 to 137°) and 1 Hf. Through its 6 O, Hf shares edges with 6 Y, and corners with 2 Y and 2 Hf (Hf–O–Hf 145°).", "Another structure of this formula, one from the Materials Project in space group Pnma, lies 18 meV per atom below the crystal. That structure has a formation energy of −3.842 eV per atom and 13.7 Å³ per atom, and is listed with 32 atoms in its primitive cell. On its own mesh of k-points, that structure's gap is 4.3 eV in r²SCAN.", "No moments survive from a start with parallel spins.", "The band gap is indirect, from a point near k = (0.33, 0, 0) to Γ. The least direct gap lies at Γ. Here k is in the reciprocal axes of the conventional cell."]}, "run_times": {"relaxation_and_ground_state": ["The learned potential PET-MAD, first guess at the structure, which DFT may not use (16 atoms): 12 s on 4 vCPUs (Intel Xeon).", "r²SCAN single point, 3 runs (16 atoms): from 7 s (24 k-points) to 48 s (180 k-points) on 4 vCPUs (AMD EPYC), summing to 63 s.", "r²SCAN relaxation (16 atoms, 48 k-points, 5 steps): 21 s on 4 vCPUs (Intel Xeon Platinum 8488C).", "r²SCAN single point with band energies (16 atoms, 48 k-points, bands at 72 k-points): 5 s on 16 vCPUs (AMD EPYC).", "r²SCAN single point with band energies, 2 runs (16 atoms, 48 k-points): 9 s (bands at 7 k-points) and 13 s (bands at 11 k-points) on 4 vCPUs (Intel Xeon).", "r²SCAN+SOC single point with band energies (16 atoms, 24 k-points, bands at 13 k-points): 8 s on 16 vCPUs (AMD EPYC).", "Together these used 11 vCPU-minutes."]}}